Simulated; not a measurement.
{"formula": "KSb5S8", "space_group": "Pc", "property": "an insulator's band gap by Slater's half-occupation idea, a semilocal stand-in for GW", "method": {"name": "the DFT-1/2 method, starting from the crystal as relaxed in r²SCAN+rVV10", "program": "VASP 6.6.1; Quantum ESPRESSO 7.5 for the free atoms' tabulated potentials", "run_in": "PBEsol-1/2", "in_general": "Ferreira, Marques and Teles's method (2008) adds to PBEsol the change in an atom's potential on losing half an electron, cut off to give the widest gap. It is self-consistent, without spin–orbit coupling. Against Tran and Blaha's measured gaps (2017), ours average 0.3 eV too wide for 32 semiconductors (at worst 1.0), and too narrow for five wide-gap oxides (0.5), seven wide-gap halides (1.0), and copper(I) oxide and halides (0.9). Quantum ESPRESSO's atomic code gives that change in the potential, and VASP the levels. Our own scripts trim the change, add it to the PAW data, choose the shells and radii, and find the band edges.", "caveats": ["Its base functional and its rule for d shells were kept here partly because the alternatives overshot measured gaps further, and this crystal may have been among those compared."]}, "notes": ["In plain PBEsol, the valence top's projection on the atoms' orbitals is 73% S p and 15% Sb s. Half an electron was taken from S 3p."], "caution": "Some of these results are doubtful; see the notes after them.", "values": {"band_gap_in_PBEsol-1/2_in_eV": 2.3, "excess_of_the_least_direct_gap_over_the_band_gap_in_PBEsol-1/2_in_eV": 0.02}, "structure": {"cell": {"a": 8.183, "b": 19.437, "c": 12.074, "beta": 131.16}, "sites": [["K", "2a", 0, 0.0507, 0], ["K", "2a", 0.0763, 0.441, 0.2703], ["Sb", "2a", 0.0549, 0.1294, 0.734], ["Sb", "2a", 0.2591, 0.2606, 0.2551], ["Sb", "2a", 0.2812, 0.2274, 0.5612], ["Sb", "2a", 0.4449, 0.3709, 0.0579], ["Sb", "2a", 0.4847, 0.0457, 0.4684], ["Sb", "2a", 0.5005, 0.4574, 0.7193], ["Sb", "2a", 0.6723, 0.1505, 0.2956], ["Sb", "2a", 0.68, 0.214, 0.0029], ["Sb", "2a", 0.8725, 0.2888, 0.8129], ["Sb", "2a", 0.9149, 0.3519, 0.5328], ["S", "2a", 0.0357, 0.1587, 0.2137], ["S", "2a", 0.0596, 0.4011, 0.8543], ["S", "2a", 0.077, 0.1105, 0.5429], ["S", "2a", 0.0961, 0.4606, 0.5517], ["S", "2a", 0.2483, 0.2781, 0.7317], ["S", "2a", 0.2973, 0.2243, 0.0818], ["S", "2a", 0.413, 0.0817, 0.9563], ["S", "2a", 0.4718, 0.4033, 0.2644], ["S", "2a", 0.513, 0.3423, 0.6034], ["S", "2a", 0.5118, 0.0355, 0.2797], ["S", "2a", 0.5509, 0.4927, 0.0547], ["S", "2a", 0.6286, 0.1972, 0.4648], ["S", "2a", 0.6517, 0.1661, 0.8058], ["S", "2a", 0.8562, 0.323, 0.0057], ["S", "2a", 0.8681, 0.0172, 0.6853], ["S", "2a", 0.914, 0.2936, 0.3518]], "relaxed_in": "r²SCAN+rVV10", "starting_structure": "a calculated one from the Materials Project"}, "notes_on_the_results": {"notes": ["Band gap in PBEsol-1/2, by VASP, on the structure that r²SCAN+rVV10 gave: 2.30 eV, indirect, from a point near k = (0.19, 0.43, −0.4) to a point near k = (0.2, 0.06, 0.12). The least direct gap is 2.32 eV, at a point near k = (0.26, 0.03, 0.1). Here k is in the reciprocal axes of the conventional cell.", "The radius was scanned on a coarser k-mesh, where plain PBEsol gives a gap of 1.47 eV. With S 3p's potential cut off at 1.57, 1.83 and 2.14 Å, the gap is 2.24, 2.30 and 2.12 eV, so 1.76 Å was taken, at the peak of a curve through those.", "With the correction, the projection is 67% S p and 21% Sb s at the valence top, and 54% Sb p and 19% S p at the conduction bottom. The tin and lead chalcogenides that we tested have such a top too, and their gaps came out too wide by about 0.6 eV or more, partly for want of spin–orbit coupling.", "Band gap in r²SCAN+rVV10 itself, by our DFT code in the ground state: 1.77 eV, indirect, from a point near k = (0.26, 0, 0.16) to a point near k = (0.17, 0.03, 0.15)."], "on_the_method": {"caveats": ["With the correction, the projection is 67% S p and 21% Sb s at the valence top, and 54% Sb p and 19% S p at the conduction bottom. The tin and lead chalcogenides that we tested have such a top too, and their gaps came out too wide by about 0.6 eV or more, partly for want of spin–orbit coupling."]}}, "run_times": {"this_calculation": ["VASP, PBEsol-1/2 ground state and band-edge search, with the coarser runs that choose the correction (56 atoms, 8 k-points): 9.1 h on 60 vCPUs (AMD EPYC)."]}}